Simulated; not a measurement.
{"formula": "Ru2MnGa", "space_group": "Fm-3m", "property": "relaxed structure and ground state", "method": {"name": "LAK", "program": "VASP 6.6.1", "in_general": "The crystal is relaxed with density functional theory in VASP, a plane-wave PAW code, using LAK, a meta-GGA functional, with spin. DFT starts from a learned potential's guess (PET-MAD or PET-OMat) where that lies near the starting structure, and from the starting structure too where the guess goes far. A few collinear magnetic orders are tried wherever a moment survives, and the relaxation keeps the starting symmetry unless such an order lowers it. All this is at 0 K, for perfectly ordered crystals, without zero-point energy, spin–orbit coupling, a Hubbard U or long-range dispersion forces. VASP gives the energies, forces and stresses, and our own optimiser moves the atoms and the cell, with the stress corrected for the finite cutoff."}, "structure": {"cell": {"a": 6.06}, "sites": [["Ru", "8c", 0.25, 0.25, 0.25], ["Mn", "4a", 0, 0, 0], ["Ga", "4b", 0.5, 0.5, 0.5]], "relaxed_in": "LAK", "starting_structure": "a calculated one from the Materials Cloud three-dimensional crystals database, as copied in the data set Massive Atomic Diversity", "before_relaxation": {"space_group": "Fm-3m", "cell": {"a": 5.913}, "sites": [["Ru", "8c", 0.25, 0.25, 0.25], ["Mn", "4a", 0, 0, 0], ["Ga", "4b", 0.5, 0.5, 0.5]]}}, "values": {"volume_Å3_per_atom": 13.91, "density_g_per_cm3": 9.75, "formation_energy_eV_per_atom": -0.335, "band_gap_eV": 0.0, "magnetic_order": "antiferromagnetic", "net_spin_moment_μB_per_formula_unit": 0.0, "largest_atomic_spin_moment_μB": 3.4}, "notes_on_the_results": {"notes": ["Relaxed Ru₂MnGa: space group Fm-3m, 4 atoms in the primitive cell, 13.91 Å³ per atom, 9.75 g/cm³", "Neighbours: Ru has 4 Ga at 2.62 Å, 4 Mn at 2.62 Å and 6 Ru at 3.03 Å. Mn has 8 Ru at 2.62 Å and 6 Ga at 3.03 Å. Ga has 8 Ru at 2.62 Å and 6 Mn at 3.03 Å.", "Formation energy: −0.335 eV per atom, from hcp Ru (space group P6_3/mmc), antiferromagnetic δ-Mn (space group Im-3m, not its usual form) and α-Ga (space group Cmce).", "Magnetism: antiferromagnetic, with no net moment. Spins are opposed in half of the Mn–Mn pairs at 4.29 Å and in all at 6.06 Å. The spins form alternating (111) layers, 3.5 Å apart. The moments within atomic spheres, whose radii are about 0.4 of each atom's shortest bond and so grow with it, are Ru ±0.03, Mn ±3.40 μB.", "This is the lowest state found from five collinear starts. On the structure relaxed from parallel spins, rougher runs with fewer k-points give the states these energies in meV per Mn, by the share of Mn–Mn pairs that are opposed: this order (half at 4.29 Å and all at 6.07 Å), −58; 2/3 at 4.29 Å and none at 6.07 Å, −27; 2/3 at 4.29 Å and 1/3 at 6.07 Å, −17.4; parallel, 0. With each relaxed and with the full k-points, this state lies 63 meV per Mn below parallel spins.", "Band gap (LAK): none, so it is a metal. The density of states at the Fermi level, averaged over about 0.1 eV, is 0.58 per eV per atom."]}, "run_times": {"this_calculation": ["VASP, LAK single point, 8 runs (spin-polarised, light settings): from 69 s (4 atoms, 5×5×5 k-mesh) to 40 min (16 atoms, 128 k-points) on 4 vCPUs, summing to 73 min.", "VASP, LAK single point (8 atoms, 500 k-points, spin-polarised): 8.3 min on 16 vCPUs (AMD EPYC).", "The learned potential PET-OMat, finite-difference Hessian to precondition DFT's relaxation, 3 runs: from 10 s to 14 s (both of those: 4 atoms) on 4 vCPUs (AMD EPYC), summing to 35 s.", "VASP, LAK relaxation (4 atoms, 7×7×7 k-mesh, spin-polarised, 4 steps): 10 min on 4 vCPUs (Intel Xeon).", "VASP, LAK relaxation, 2 runs (spin-polarised, 3 steps): 4.5 min (4 atoms, 2,000 k-points) and 12 min (8 atoms, 196 k-points) on 16 vCPUs.", "VASP, LAK single point with band energies (8 atoms, 500 k-points, bands at 98 k-points, spin-polarised): 15 min on 16 vCPUs (AMD EPYC).", "Together these used 16 vCPU-hours."]}}